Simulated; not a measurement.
{"formula": "Tl3CuMn2Cl8", "space_group": "P-3m1", "property": "Bader charges", "method": {"name": "r²SCAN+U+rVV10 (U = 1.7 eV on Mn), with Bader's analysis of the density", "program": "our DFT code", "known_error": "In our tests on over 100 crystals, our DFT code's and VASP's mean charges of an element differed by 0.01 e in the median, and by about 0.3 e at most, in perchlorates, where our DFT code's match a calculation with all the electrons."}, "notes": ["A Bader charge is not an oxidation state: in a salt it's usually smaller, and in an alloy it also counts how the atoms share the space.", "Our own script averages the atoms' charges, and gives any maximum of the density on a bond between two like atoms of a non-metal or metalloid to those atoms.", "The values leave out spin–orbit coupling.", "The remaining notes are on the crystal's structure and ground state.", "r²SCAN binds monovalent Cu in halides too weakly against divalent Cu and the metal, by 0.3 to 0.5 eV for each Cu atom in our tests against measurement. So it makes the real CuCl, CuBr and CuI unstable, and halides with less Cu too stable.", "In our tests on five chlorides and bromides, the gap in r²SCAN with a U was up to 1.5 eV too narrow.", "With spin–orbit coupling a gap in r²SCAN+U+rVV10 is usually too narrow, so it needn't be nearer the real one than the gap without.", "r²SCAN+U+rVV10 can choose the wrong magnetic order, or give one to a crystal that really has none."], "caution": "The crystal's structure or ground state is in some doubt; see the notes after the results.", "values": {"mean_charges_e": {"Tl": 0.79, "Cu": 0.73, "Mn": 1.39, "Cl": -0.73}, "mean_basin_volumes_Å3": {"Tl": 31.7, "Cu": 12.0, "Mn": 13.6, "Cl": 30.2}}, "structure": {"cell": {"a": 6.969, "c": 8.931}, "sites": [["Tl", "1a", 0, 0, 0], ["Tl", "2d", "1/3", "2/3", 0.3903], ["Cu", "1b", 0, 0, 0.5], ["Mn", "2d", "1/3", "2/3", 0.7996], ["Cl", "2d", "1/3", "2/3", 0.0575], ["Cl", "6i", 0.1586, 0.8414, 0.6803]], "relaxed_in": "r²SCAN+U+rVV10 (U = 1.7 eV on Mn)", "starting_structure": "a calculated one from the Alexandria database"}, "ground_state": {"method": "r²SCAN+U+rVV10", "program": "our DFT code", "energy_above_hull_meV_per_atom": 106, "magnetic_order": "antiferromagnetic"}, "notes_on_the_results": {"notes": ["The remaining notes are on the crystal's structure and ground state.", "The ground state's band edges weren't searched for again with spin–orbit coupling, so its gap with that may be too wide."]}, "run_times": {"this_property": ["Our DFT code, r²SCAN+U+rVV10 single point with Bader charges (28 atoms, 72 k-points, spin-polarised): 77 s on 16 vCPUs (Intel Xeon)."]}}